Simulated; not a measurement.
{"formula": "SiO2", "space_group": "P4_32_12", "property": "orbital make-up of the electronic states", "method": {"name": "r²SCAN, with Löwdin's projections of the states", "program": "our DFT code", "known_error": "In our tests on 61 crystals, our DFT code and VASP agreed within 0.05 eV on a centre and 1 point on a share nine times in ten, but another choice of orbitals often changes a share by 10 to 60% of itself, and typically moves a centre by 0.1 eV, or by 0.3 for an early metal's d and 0.7 for a metal's p."}, "notes": ["Our DFT code projects the states on free atoms' orbitals, made orthogonal by Löwdin's method, and our own script averages over energy, so counts and shares are approximate.", "A shell's centre is the mean energy of the middle 80% of its filled states, over all its element's atoms, and its marks are the means around their 10% and 90% points. Its count includes its share of the bonds, so a formally empty shell has one too.", "What a shell has below the lowest energy that is counted, as in the 2s bands of N, O and F, is left out, so its count can be short.", "Energies are from the valence-band top, and states are counted down to −12 eV. A shell may have gaps between its marks, so its centre is a mean and needn't be a level. Weight in a distant band can pull a mark far out, and the centre too.", "The shares of the highest filled and the lowest empty state are means over any states that are degenerate with them. Those within 0.3 eV can differ, since a flatter band nearby can outweigh that state.", "The remaining notes are on the crystal's structure and ground state.", "A real form can lie above another if it is made at high pressure or temperature. DFT can also misrank two forms, as r²SCAN puts rutile above anatase, and hcp Co above bcc.", "The gap in r²SCAN is typically 20 to 30% too narrow, by our tests."], "caution": "Some of these results are doubtful; see the notes after them.", "structure": {"cell": {"a": 7.527, "c": 8.645}, "sites": [["Si", "4a", 0.085, 0.085, 0], ["Si", "8b", 0.1194, 0.6749, 0.999], ["O", "8b", 0.0576, 0.3753, 0.404], ["O", "8b", 0.1191, 0.8836, 0.4521], ["O", "8b", 0.1359, 0.2057, 0.1469]], "relaxed_in": "r²SCAN", "starting_structure": "a measured one from the Crystallography Open Database"}, "values": {"filled_shells": {"Si 3p": {"electrons_per_atom": 0.9, "centre_eV": -4.57, "lower_mark_eV": -6.9, "upper_mark_eV": -1.8}, "O 2p": {"electrons_per_atom": 5.2, "centre_eV": -2.68, "lower_mark_eV": -6.8, "upper_mark_eV": -0.4}}, "shares_within_0.3_eV_of_the_valence_band_top_percent": {"O 2p": 98, "Si 3p": 1, "the rest": 1}, "shares_within_0.3_eV_of_the_conduction_band_bottom_percent": {"Si 3p": 7, "O 2p": 3, "the rest": 91}, "shares_of_the_highest_filled_state_percent": {"O 2p": 99, "the rest": 1}, "shares_of_the_lowest_empty_state_percent": {"O 2p": 2, "the rest": 98}}, "ground_state": {"method": "r²SCAN", "program": "our DFT code", "energy_above_hull_meV_per_atom": 11, "magnetic_order": "none"}, "notes_on_the_results": {"notes": ["The rest of the states lies in shells that aren't named, such as most elements' outer s, or in no orbital, as between the atoms. At the conduction-band bottom it is so large that the named shells are a poor description.", "The remaining notes are on the crystal's structure and ground state.", "The crystal lies 11 meV per atom above another structure of this formula, a measured one (COD 9005017) in space group P3_221."]}, "run_times": {"this_property": ["Our DFT code, r²SCAN single point with density of states (36 atoms, 48 k-points, 448-point k-mesh for the density of states): 75 s on 16 vCPUs (Intel Xeon)."]}}